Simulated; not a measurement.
{"formula": "Sr2SeO5", "space_group": "I4mm", "property": "Raman spectrum", "method": {"name": "harmonic modes at Γ, from force constants, Born charges and Raman tensors by perturbation theory in r²SCAN, with Placzek's formula for a powder's areas at 532 nm and 300 K, off resonance", "program": "The DFT code, with our own scripts for the modes, their symmetries and their areas", "known_error": "In our tests on 40 insulators, half of 110 measured Raman lines were met within 1.4%, and nine in ten within 7%; the line of largest area was the one that is measured strongest in 8 of 10 crystals (whose spectra we took from memory), and no efficiency was set against a measured one."}, "notes": ["Strongest means of largest area. Widths aren't calculated, and a narrow line may stand taller.", "Only a few kinds of bond are examined in naming a mode's motion, so it may also stretch others.", "Stability away from Γ wasn't calculated.", "The remaining notes are on the crystal's structure and ground state.", "The gap in r²SCAN is typically 20 to 30% too narrow, by our tests."], "caution": "Some of these results are doubtful; see the notes after them.", "structure": {"cell": {"a": 5.742, "c": 7.209}, "sites": [["Sr", "4b", 0, 0.5, 0], ["Se", "2a", 0, 0, 0.2314], ["O", "2a", 0, 0, 0.0017], ["O", "8c", 0.2128, 0.2128, 0.2826]], "relaxed_in": "r²SCAN", "starting_structure": "a calculated one from the Alexandria database"}, "values": {"lines_allowed_by_symmetry": 14, "strongest_line_cm-1": 690, "strongest_line_percent_of_area": 27, "strongest_line_efficiency_1e-9_per_cm_per_sr": 110, "total_efficiency_1e-9_per_cm_per_sr": 410, "lines": [{"frequency_cm-1": 39, "symmetry": "B2", "area_percent_of_strongest": null, "kinetic_energy_and_motion": "O 100%; bends SeO₅ groups"}, {"frequency_cm-1": 63, "symmetry": "E", "area_percent_of_strongest": 8, "kinetic_energy_and_motion": "O 78%, Sr 20%; turns SeO₅ groups"}, {"frequency_cm-1": 129, "symmetry": "E", "area_percent_of_strongest": 57, "kinetic_energy_and_motion": "Sr 80%, O 19%"}, {"frequency_cm-1": 147, "symmetry": "A1", "area_percent_of_strongest": 6, "kinetic_energy_and_motion": "Sr 48%, Se 27%, O 25%"}, {"frequency_cm-1": 161, "symmetry": "B1", "area_percent_of_strongest": 15, "kinetic_energy_and_motion": "Sr 100%"}, {"frequency_cm-1": 166, "symmetry": "E", "area_percent_of_strongest": "<1", "kinetic_energy_and_motion": "Sr 47%, O 30%, Se 23%"}, {"frequency_cm-1": 394, "symmetry": "E", "area_percent_of_strongest": 65, "kinetic_energy_and_motion": "O 97%; bends SeO₅ groups"}, {"frequency_cm-1": 421, "symmetry": "A1", "area_percent_of_strongest": 8, "kinetic_energy_and_motion": "O 71%, Se 29%; bends SeO₅ groups"}, {"frequency_cm-1": 493, "symmetry": "E", "area_percent_of_strongest": "<1", "kinetic_energy_and_motion": "O 66%, Se 34%; bends SeO₅ groups"}, {"frequency_cm-1": 572, "symmetry": "B1", "area_percent_of_strongest": 13, "kinetic_energy_and_motion": "O 100%; bends SeO₅ groups"}, {"frequency_cm-1": 576, "symmetry": "B2", "area_percent_of_strongest": 6, "kinetic_energy_and_motion": "O 100%; stretches Se–O antisymmetrically"}, {"frequency_cm-1": 663, "symmetry": "E", "area_percent_of_strongest": 31, "kinetic_energy_and_motion": "O 87%; stretches Se–O antisymmetrically"}, {"frequency_cm-1": 690, "symmetry": "A1", "area_percent_of_strongest": 100, "kinetic_energy_and_motion": "O 95%; stretches Se–O"}, {"frequency_cm-1": 857, "symmetry": "A1", "area_percent_of_strongest": 60, "kinetic_energy_and_motion": "O 85%, Se 15%; stretches Se–O"}], "optical_modes_by_where_symmetry_allows_them": {"Raman": "2B1 + 2B2", "Raman and infrared": "4A1 + 6E", "neither Raman nor infrared": "A2"}, "mean_electronic_permittivity": 3.11}, "ground_state": {"method": "r²SCAN", "program": "dft", "energy_above_hull_meV_per_atom": 89, "magnetic_order": "none"}, "notes_on_the_results": {"notes": ["Its lines under 50 cm⁻¹ aren't counted among the strongest, in the shares or in the efficiencies. They lie close to the laser's own line, and their areas go nearly as the inverse square of an unsure frequency. As calculated, and in percent of the strongest line above 50 cm⁻¹, the area is 26 at 39 cm⁻¹.", "In the vibration at 690 cm⁻¹, with the largest move of an atom taken as 0.1 Å, the first-order changes of length include −0.02 to +0.10 Å for Se–O (1.66 to 1.77 Å long, and changing most at 1.77) and −0.03 to +0.01 Å for Sr–O (2.58 to 2.89 Å long, and changing most at 2.58).", "For the three strongest lines above 50 cm⁻¹, the sites with at least 15% of the kinetic energy are: O2 (95%) in the A1 line at 690 cm⁻¹; O2 (54%) and O1 (43%) in the E line at 394 cm⁻¹; O1 (84%) and Se (15%) in the A1 line at 857 cm⁻¹. An element's sites are numbered in the structure's order.", "With a least direct gap of only 2.56 eV in r²SCAN, the Raman strengths are rough, and in our test a gap of 1.2 eV gave ZnO the wrong strongest line. They grow fast as a gap narrows, so any error in the gap shows in them, and a laser of 2.33 eV that is near the real gap, or above it, gives other strengths, by resonance.", "Polar modes are given at their transverse frequencies, with only the Raman area that is scattered within about 15 cm⁻¹ of those. Their longitudinal and oblique waves scatter at other frequencies, up to 881 cm⁻¹, and are left out of the lines, the total and the shares.", "The remaining notes are on the crystal's structure and ground state.", "In a separate calculation of its elastic constants at 0 K, a strain lowered the structure's energy, so it came out mechanically unstable. These values are for it undistorted."]}, "run_times": {"this_property": ["r²SCAN DFPT Γ-point phonons, permittivity and Born charges with their ground state (8 atoms, 5×5×5 k-mesh, further k-points of its own for the field's response): 21 s on 16 vCPUs (Intel Xeon).", "r²SCAN DFPT Raman tensors and χ⁽²⁾ with their ground state (8 atoms, 5×5×5 k-mesh, further k-points of its own for the field's response): 19 s on 16 vCPUs (Intel Xeon).", "Together these used 11 vCPU-minutes."]}}